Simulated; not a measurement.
{"formula": "K4Na3AgCl8", "space_group": "R-3m", "property": "orbital make-up of the electronic states", "method": {"name": "r²SCAN+rVV10, with Löwdin's projections of the states", "program": "our DFT code", "known_error": "In our tests on 61 crystals, our DFT code and VASP agreed within 0.05 eV on a centre and 1 point on a share nine times in ten, but another choice of orbitals often changes a share by 10 to 60% of itself, and typically moves a centre by 0.1 eV, or by 0.3 for an early metal's d and 0.7 for a metal's p."}, "notes": ["Our DFT code projects the states on free atoms' orbitals, made orthogonal by Löwdin's method, and our own script averages over energy, so counts and shares are approximate.", "A shell's centre is the mean energy of the middle 80% of its filled states, over all its element's atoms, and its marks are the means around their 10% and 90% points. Its count includes its share of the bonds, so a formally empty shell has one too.", "Energies are from the valence-band top, and states are counted down to −12 eV, or −17 for K 3p and Cl 3p. A shell may have gaps between its marks, so its centre is a mean and needn't be a level. Weight in a distant band can pull a mark far out, and the centre too.", "The shares of the highest filled and the lowest empty state are means over any states that are degenerate with them. Those within 0.3 eV can differ, since a flatter band nearby can outweigh that state.", "The remaining notes are on the crystal's structure and ground state.", "r²SCAN+rVV10 puts Cu's and Ag's filled d levels too high, so such a compound's gap is typically 1 to 2 eV too narrow, and can close."], "caution": "Some of these results are doubtful; see the notes after them.", "values": {"filled_shells": {"K 3p": {"electrons_per_atom": 6.0, "centre_eV": -12.15, "lower_mark_eV": -12.3, "upper_mark_eV": -12.0}, "Ag 4d": {"electrons_per_atom": 9.9, "centre_eV": -1.28, "lower_mark_eV": -2.7, "upper_mark_eV": -0.1}, "Cl 3p": {"electrons_per_atom": 5.8, "centre_eV": -1.98, "lower_mark_eV": -2.8, "upper_mark_eV": -1.2}}, "shares_within_0.3_eV_of_the_valence_band_top_percent": {"Ag 4d": 55, "Cl 3p": 43, "the rest": 2}, "shares_within_0.3_eV_of_the_conduction_band_bottom_percent": {"Cl 3p": 5, "the rest": 95}, "shares_of_the_highest_filled_state_percent": {"Ag 4d": 53, "Cl 3p": 46, "the rest": 1}, "shares_of_the_lowest_empty_state_percent": {"Cl 3p": 3, "the rest": 97}}, "structure": {"cell": {"a": 8.284, "c": 20.545}, "sites": [["K", "3a", 0, 0, 0], ["K", "9e", 0.5, 0, 0], ["Na", "9d", 0.5, 0, 0.5], ["Ag", "3b", 0, 0, 0.5], ["Cl", "6c", 0, 0, 0.2405], ["Cl", "18h", 0.1662, 0.8338, 0.5733]], "relaxed_in": "r²SCAN+rVV10", "starting_structure": "a calculated one from the Alexandria database"}, "ground_state": {"method": "r²SCAN+rVV10", "program": "our DFT code", "energy_above_hull_meV_per_atom": 23, "magnetic_order": "none"}, "notes_on_the_results": {"notes": ["The highest energy at which K 3p holds most of the states is −11.89 eV, and the next band begins 8.60 eV above that.", "The rest of the states lies in shells that aren't named, such as most elements' outer s, or in no orbital, as between the atoms. At the conduction-band bottom it is so large that the named shells are a poor description. Most metals' empty p shells aren't projected on, so their neighbours' counts and shares take in part of that weight.", "The remaining notes are on the crystal's structure and ground state.", "The crystal's relaxation began in space group C2/m with 16 atoms in the primitive cell, and ended within 0.03 Å of the higher symmetry of space group R-3m."]}, "run_times": {"this_property": ["Our DFT code, r²SCAN+rVV10 single point with density of states (16 atoms, 4×4×4 k-mesh, 8×8×8 k-mesh for the density of states): 20 s on 16 vCPUs (AMD EPYC)."]}}